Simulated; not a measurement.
{"formula": "MgV4O8", "space_group": "C2", "property": "refractive index and optical absorption", "method": {"name": "r²SCAN+U by independent particles, moved to HSE06's gap, without excitons, local fields, phonons or spin–orbit coupling", "program": "dft", "known_error": "We have no test on magnets, and in our tests on 54 other crystals with direct gaps over 1.2 eV, it missed the refractive index measured below the gap by 3% on average."}, "notes": ["HSE06 can hold up moments and open a false gap in a compound that is really a metal, as many with one d electron or a mixed valence are.", "The onsets share the error of HSE06's gap. In our tests on seven magnetic oxides of Ti or V, HSE06's gap was 0.9 to 2.2 eV wider than the measured one.", "The remaining notes are on the crystal's structure and ground state.", "The crystal's structure is within 0.1 Å of space group Imm2.", "In our tests on oxides, the gap in r²SCAN with a U missed measured ones by 0.5 eV on average, and was about as often too wide as too narrow.", "r²SCAN+U can choose the wrong magnetic order, or give one to a crystal that really has none."], "caution": "Some of these results are doubtful; see the notes after them.", "values": {"refractive_index_at_long_wavelengths": 2.3, "electronic_permittivity": 5.31, "refractive_index_at_589_nm": 3.02, "refractive_index_at_589_nm_by_polarisation": {"at 19° from c": 2.58, "at 25° from a": 3.12, "along b": 3.3}, "birefringence_at_long_wavelengths": 0.233, "birefringence_at_589_nm": 0.715, "abbe_number": null, "onset_of_direct_absorption_at_1_per_μm_eV": 2.09, "onset_above_band_gap_eV": 0.13, "onset_of_direct_absorption_at_10_per_μm_eV": 2.18, "direct_absorption_at_589_nm_per_μm": 2.0, "efficiency_of_an_ideal_solar_cell_0.5_μm_thick_by_direct_absorption_percent": 19.2}, "structure": {"cell": {"a": 8.502, "b": 7.995, "c": 5.974, "beta": 134.23}, "sites": [["Mg", "2a", 0, 0, 0], ["V", "4c", 0.0001, 0.3904, 0.7513], ["V", "4c", 0.2424, 0.1174, 0.7447], ["O", "4c", 0.0023, 0.1365, 0.7278], ["O", "4c", 0.0034, 0.6107, 0.2258], ["O", "4c", 0.2076, 0.3811, 0.2069], ["O", "4c", 0.222, 0.369, 0.7202]], "relaxed_in": "r²SCAN+U (U = 1 eV on V)", "starting_structure": "a calculated one from the Materials Project"}, "ground_state": {"method": "r²SCAN+U", "program": "dft", "energy_above_hull_meV_per_atom": 83, "magnetic_order": "antiferromagnetic"}, "notes_on_the_results": {"notes": ["Every transition is moved up by 1.29 eV, which makes the least direct gap 2.08 eV, as in HSE06. The band gap in HSE06 is 1.95 eV, and without phonons nothing is absorbed between the two.", "The transition across r²SCAN+U's least direct gap is forbidden or nearly so: its Kane energy 2|p|²/m is under 0.01 eV. No transition at that point up to 3.0 eV higher has a mean Kane energy of 1 eV.", "Some polarisation reaches 1 per μm at 2.08 eV, and at 2.20 eV all of them do, a spread of 0.11 eV. The first polarisation lies at 6° from a and the last at 30° from c, 82° apart.", "Up to 9 eV, the mean ε₂, smoothed, has 5 peaks, of which the lowest in energy and the most prominent are 4.0 at 2.3 eV, 4.9 at 2.7 eV, 3.8 at 6.0 eV and 8.1 at 8.4 eV.", "Light of 589 nm lies above the direct gap, so the index there is the real part of a complex one, which we haven't tested and which can change fast with the wavelength. The mean index rises by 0.1379 from 656 to 486 nm, for an Abbe number of 14.7, which doesn't count, since the crystal absorbs at or near those wavelengths.", "Sunlight (AM1.5G) offers 15.7 mA/cm² above the band gap of 1.95 eV, of which a film 500 nm thick on a mirror, with no reflection at its front, absorbs 12.6 by direct transitions. With only the radiative loss of a perfect absorber with that gap, a film's efficiency would be 19.2%. That is as uncertain as the absorption near the edge.", "The shift exceeds the gap that it corrects, so the strength of the absorption near the edge is uncertain. Where that absorption is strong, the index is uncertain too, even at long wavelengths. In a magnet one shift for all transitions is crude, and those within an ion's own shell, which colour many such crystals, are missing.", "The remaining notes are on the crystal's structure and ground state.", "The crystal's relaxation began in space group P1 with 13 atoms in the primitive cell, and ended within 0.03 Å of the higher symmetry of space group C2.", "Another structure of this formula, one from the Materials Project in space group C2/m, lies 16 meV per atom below the crystal."]}, "run_times": {"this_property": ["HSE06 single point with band energies (26 atoms, 24 k-points, bands at 6 k-points, spin-polarised): 2.1 min on 16 vCPUs (AMD EPYC).", "r²SCAN+U single point with independent-particle optics, 2 runs (26 atoms, 168 k-points, spin-polarised): 4.4 min (1 k-point for the optics, 73 empty bands) and 70 min (108 empty bands) on 16 vCPUs (AMD EPYC).", "Together these used 20 vCPU-hours."]}}